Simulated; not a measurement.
{"formula": "Na5AuO2Se", "space_group": "P4/mmm", "property": "Mössbauer parameters", "of": {"nucleus": "197Au"}, "method": {"name": "r²SCAN", "program": "dft", "known_error": "Those of linear gold(I) were 11 to 38% too small, and those of square-planar gold(III) up to 1.9 mm/s off, most of all where the measured one is near zero."}, "notes": ["Spin–orbit coupling is left out, which can move the gradients at and beside Au. In our tests it moved some heavy elements' by next to nothing, and Bi's in Bi₂Se₃ by over half.", "The line was fitted to shifts from −1.47 to +2.45 mm/s, so one outside that range may be further off.", "The remaining notes are on the crystal's structure and ground state.", "In our tests on compounds of Rh, Ir, Pd, Pt or Au with oxygen or a halogen, the gap in r²SCAN was typically 30 to 50% narrower than HSE06's, which may itself be too wide.", "With spin–orbit coupling a gap in r²SCAN is usually too narrow, so it needn't be nearer the real one than the gap without."], "values": {"sites": {"Au": {"isomer_shift_mm_per_s": null, "quadrupole_splitting_mm_per_s": -5.69, "Vzz_1e21_V_per_m2": -53.7, "asymmetry": 0, "Vzz_axis": "along c (towards a neighbouring O)"}}}, "structure": {"cell": {"a": 4.587, "c": 8.522}, "sites": [["Na", "1a", 0, 0, 0], ["Na", "4i", 0, 0.5, 0.238], ["Au", "1b", 0, 0, 0.5], ["O", "2g", 0, 0, 0.2653], ["Se", "1c", 0.5, 0.5, 0]], "relaxed_in": "r²SCAN", "starting_structure": "a calculated one, made by putting other elements into a structure from the Materials Project or the Crystallography Open Database and relaxing it with the learned potential PET-OMat"}, "ground_state": {"method": "r²SCAN", "program": "dft", "energy_above_hull_meV_per_atom": 0, "magnetic_order": "none"}, "notes_on_the_results": {"notes": ["The parameters are for atoms at rest. Velocities are for the γ ray of 77.3 keV. The splitting has the sign of eQVzz, for the ground level's tabulated quadrupole moment Q of +547 mb (Stone, IAEA, INDC(NDS)-0833, 2021).", "At Au the isomer shift comes out as +4.06 mm/s.", "By Löwdin's projections in the DFT code, Au's d orbitals hold 9.51 electrons, and dxy + dx²−y² − (dxz + dyz)/2 − dz² is +0.46, with z along the axis of Vzz. These counts move charge from anions to cations, so they compare only between sites with like neighbours, and to about 0.03 electron. A positive imbalance makes Vzz more positive, but uneven p orbitals, which aren't counted, often outweigh it.", "The isomer shift is against a source in Pt, from the density at the nucleus by a straight line that is fitted to the measured shifts of 12 sites. It misses those by nearly a fifth of their range, so the shift isn't given as a value."]}, "run_times": {"this_property": ["r²SCAN single point with electric field gradients (9 atoms, 192 k-points): 9 s on 4 vCPUs (Intel Xeon).", "r²SCAN single point (9 atoms, 192 k-points): 9 s on 4 vCPUs (Intel Xeon).", "Together these used 72 vCPU-seconds."]}}